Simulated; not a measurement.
{"formula": "ScMg2Ru", "space_group": "Immm", "property": "Bader charges", "method": {"name": "r²SCAN, with Bader's analysis of the density", "program": "our DFT code", "known_error": "In our tests on over 100 crystals, our DFT code's and VASP's mean charges of an element differed by 0.01 e in the median, and by about 0.3 e at most, in perchlorates, where our DFT code's match a calculation with all the electrons."}, "notes": ["A Bader charge is not an oxidation state: in a salt it's usually smaller, and in an alloy it also counts how the atoms share the space.", "Our own script averages the atoms' charges, and gives any maximum of the density on a bond between two like atoms of a non-metal or metalloid to those atoms.", "Electrons between the atoms, as in an electride, count as an atom's unless the density has a maximum there."], "values": {"mean_charges_e": {"Sc": 1.38, "Mg": 1.36, "Ru": -4.09}, "mean_basin_volumes_Å3": {"Sc": 12.7, "Mg": 7.5, "Ru": 45.8}}, "structure": {"cell": {"a": 3.352, "b": 4.474, "c": 9.795}, "sites": [["Sc", "2a", 0, 0, 0], ["Mg", "4j", 0.5, 0, 0.2796], ["Ru", "2c", 0.5, 0.5, 0]], "relaxed_in": "r²SCAN", "starting_structure": "a calculated one from the Alexandria database"}, "ground_state": {"method": "r²SCAN", "program": "our DFT code", "energy_above_hull_meV_per_atom": 79, "magnetic_order": "none"}, "run_times": {"this_property": ["Our DFT code, r²SCAN single point with Bader charges (4 atoms, 3,000 k-points): 38 s on 4 vCPUs (Intel Xeon)."]}}